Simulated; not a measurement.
{"formula": "AuSnF6", "space_group": "P-1", "property": "band gap", "method": {"name": "HSE06, without phonons or spin–orbit coupling, but for the values that name the coupling", "program": "dft", "known_error": "We have no test on such magnets, and in our tests on 44 magnetic insulators of 3d metals HSE06 missed the measured gap by 0.7 eV on average."}, "notes": ["Whether the gap is direct is judged in the zone of the magnetic cell, which is twice as large as the crystal's primitive cell and folds its bands.", "That is with the moments along c, and is only an estimate, since a magnet's band edges may be other states in the two methods.", "The remaining notes are on the crystal's structure and ground state.", "r²SCAN+rVV10 can choose the wrong magnetic order, or give one to a crystal that really has none."], "structure": {"cell": {"a": 5.107, "b": 4.966, "c": 5.602, "alpha": 69.22, "beta": 86.57, "gamma": 60.28}, "sites": [["Au", "1a", 0, 0, 0], ["Sn", "1f", 0.5, 0, 0.5], ["F", "2i", 0.1342, 0.129, 0.2741], ["F", "2i", 0.2233, 0.2114, 0.7306], ["F", "2i", 0.4745, 0.4145, 0.285]], "relaxed_in": "r²SCAN+rVV10", "starting_structure": "a calculated one from the Alexandria database"}, "values": {"band_gap_eV": 3.12, "gap_type": "indirect", "least_direct_gap_eV": 3.17, "band_gap_with_spin_orbit_eV": 2.98, "sizes_of_the_largest_moments_within_atomic_spheres_μB": {"Au": 0.64}}, "ground_state": {"method": "r²SCAN+rVV10", "program": "dft", "energy_above_hull_meV_per_atom": 29, "band_gap_eV": 1.53, "band_gap_with_spin_orbit_eV": 1.39, "magnetic_order": "antiferromagnetic"}, "notes_on_the_results": {"notes": ["The gap with spin–orbit coupling is HSE06's, less the 0.14 eV that the coupling takes from the gap in r²SCAN+rVV10 on this structure."]}, "run_times": {"this_property": ["HSE06 single point with band energies (16 atoms, 40 k-points, bands at 6 k-points, spin-polarised): 54 s on 16 vCPUs (AMD EPYC)."]}}